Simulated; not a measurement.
{"formula": "Sr2AcPaSb4", "space_group": "P2/m", "property": "relaxed structure and formation energy", "method": {"name": "r²SCAN+rVV10", "program": "dft", "known_error": "On compounds of Pa to Cm in our tests, with or without rVV10, it missed over 50 measured formation enthalpies by 0.07 to 0.08 eV per atom and 147 volumes by 2.2% on average."}, "notes": ["A learned potential took the relaxation's first steps, and DFT finished it. No distortion of lower symmetry was looked for, except any that an order of spins or orbitals brings, so the crystal may be unstable against one.", "The values with spin–orbit coupling rest on a further run, with no atom moved. All the others leave it out. With Pa to Cm we haven't tested the coupling's effect on the formation energy against measurement, and it can differ much between functionals and between programs.", "The hull is built from a list of measured and predicted phases of these elements, in the same method. Most of those were relaxed by a learned potential and then loosely by DFT, which in a few left the potential's cell as it was.", "In our tests the cohesive energies of Th to Cm missed by up to 1 eV per atom.", "A label such as Sr1 counts that element's sites, in the structure's order.", "Our list of phases has no other structure of this formula, so none was compared.", "Few compounds of Pa have been made, so a missing competing phase is likelier than usual.", "Actinium and protactinium have no stable isotopes, so this crystal is radioactive.", "Its two gaps alone don't show whether spin–orbit coupling has inverted the bands.", "With spin–orbit coupling a gap in r²SCAN+rVV10 is usually too narrow, unless the bands are inverted, so it needn't be nearer the real one than the gap without."], "caution": "Some of these results are doubtful; see the notes after them.", "structure": {"cell": {"a": 8.056, "b": 4.651, "c": 8.053, "beta": 109.3}, "sites": [["Sr", "1a", 0, 0, 0], ["Sr", "1e", 0.5, 0.5, 0], ["Ac", "1f", 0, 0.5, 0.5], ["Pa", "1g", 0.5, 0, 0.5], ["Sb", "2m", 0.2678, 0, 0.7345], ["Sb", "2n", 0.2773, 0.5, 0.2752]], "relaxed_in": "r²SCAN+rVV10", "before_relaxation": {"source": "a calculated one from the Alexandria database", "space_group": "P2/m", "cell": {"a": 8.101, "b": 4.674, "c": 8.106, "beta": 109.3}, "sites": [["Sr", "1a", 0, 0, 0], ["Sr", "1e", 0.5, 0.5, 0], ["Ac", "1f", 0, 0.5, 0.5], ["Pa", "1g", 0.5, 0, 0.5], ["Sb", "2m", 0.2676, 0, 0.7333], ["Sb", "2n", 0.2779, 0.5, 0.2766]]}}, "values": {"formation_energy_eV_per_atom": -1.14, "energy_above_hull_meV_per_atom": 33, "cohesive_energy_eV_per_atom": 4.36, "band_gap_eV": 0.41, "gap_is_direct": false, "least_direct_gap_eV": 0.51, "density_g_per_cm3": 6.53, "volume_Å3_per_atom": 35.59, "magnetic_order": "none", "formation_energy_with_spin_orbit_eV_per_atom": -1.157, "band_gap_with_spin_orbit_eV": 0.27, "least_direct_gap_with_spin_orbit_eV": 0.34, "dimensions_of_bonding": 3, "is_polar": false, "nearest_neighbours_Å": {"Pa–Sb": 3.07, "Sr–Sb": 3.28, "Ac–Sb": 3.31}, "neighbours": {"Sr1": "6 Sb (4 at 3.47 and 2 at 3.50 Å) [octahedron, angles 84 to 96°]", "Sr2": "6 Sb (2 at 3.28 and 4 at 3.29 Å) [octahedron, angles 83 to 97°]", "Ac": "6 Sb at 3.31 Å [octahedron, angles 83 to 97°]", "Pa": "6 Sb (2 at 3.07 and 4 at 3.12 Å) [octahedron, angles 84 to 96°]", "Sb1": "1 Pa at 3.07 Å, 3 Sr (2 at 3.29 and 1 at 3.50 Å) and 2 Ac at 3.31 Å", "Sb2": "2 Pa at 3.12 Å, 3 Sr (1 at 3.28 and 2 at 3.47 Å) and 1 Ac at 3.31 Å"}, "lowest_mixture_of_other_formulas": [{"formula": "Sr2PaSb3", "space_group": "Fddd", "share_of_atoms": 0.75, "formation_energy_eV_per_atom": -1.064, "structure_is_from": "Alexandria"}, {"formula": "AcSb", "space_group": "Fm-3m", "share_of_atoms": 0.25, "formation_energy_eV_per_atom": -1.499, "structure_is_by_analogy": true}], "energy_above_that_mixture_meV_per_atom": 33}, "notes_on_the_results": {"notes": ["With a gap as narrow as this crystal's, r²SCAN+rVV10 can put the wrong valley lowest, as it does in Ge.", "The formation energy is relative to fcc Sr (ferromagnetic in r²SCAN+rVV10, unlike the real metal; the moments lower that metal by about 8 meV per Sr atom), fcc Ac, tetragonal Pa and rhombohedral Sb.", "No moments survive from a start with parallel spins.", "The band gap is indirect, from the zone-boundary point k = (0.5, 0, −0.5) to Γ. The least direct gap lies at Γ. Here k is in the reciprocal axes of the conventional cell.", "In r²SCAN+rVV10, a gap as narrow as this crystal's is often half the real one, or less."]}, "run_times": {"relaxation_and_ground_state": ["The learned potential PET-MAD, first guess at the structure, which DFT may not use (8 atoms): 7 s on 4 vCPUs (AMD EPYC).", "r²SCAN+rVV10 single point, 3 runs (8 atoms): from 38 s (48 k-points) to 71 s (32 k-points, spin-polarised) on 4 vCPUs (Intel Xeon), summing to 2.8 min.", "r²SCAN+rVV10 relaxation, 2 runs (8 atoms): 48 s (128 k-points, 3 steps) and 68 s (60 k-points, 8 steps) on 16 vCPUs (Intel Xeon).", "r²SCAN+rVV10 single point with band energies (8 atoms, 80 k-points, bands at 137 k-points): 27 s on 16 vCPUs (Intel Xeon).", "r²SCAN+rVV10 single point with band energies (8 atoms, 80 k-points, bands at 10 k-points): 32 s on 4 vCPUs (Intel Xeon).", "r²SCAN+rVV10+SOC single point with band energies, 2 runs (8 atoms, 48 k-points): 70 s (bands at 12 k-points) and 8.0 min (with a search for the band edges over many further k-points) on 16 vCPUs (Intel Xeon).", "Together these used 3.3 vCPU-hours."]}}